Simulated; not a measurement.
{"material": "YOsB2", "space_group": "Pnma (62)", "method": "Plane-wave PAW DFT in our DFT code, on a perfect, fully ordered crystal, which may really be disordered, or stable only at another pressure or temperature. The main method, r²SCAN, relaxed it at 0 K within its space group, and searched its primitive cell for a lower electronic or magnetic state. Its Fermi surface is in r²SCAN, PBEsol, LAK (the meta-GGA of Lebeda, Aschebrock and Kümmel), HSE06 and r²SCAN with spin–orbit coupling, all from that structure and any moments, with no further search. Spin–orbit coupling is left out unless it's named. The interpolated bands were cut into sheets at a row of energies, for a thermal mean at 295 K, and Chambers's formula was summed over the electrons' semiclassical orbits on them, without magnetic breakdown. Except in any section on phonons, the scattering isn't calculated. Every state is assumed to have either the same mean free path λ or the same relaxation time, whose size then cancels from the weak-field Hall coefficient. In LAK the sheets are the program's coarser ones, since the run with the usual ones failed. The Hall tensors for assumed scattering in LAK, at 295 K, and any bands' parts of them, come instead from further runs, in which our own code summed the weak-field limit of Chambers's formula over the sheets' triangles, with no orbits. Those sheets were cut at the usual accuracy.", "definitions": "The Hall tensor R is that of E = (R B) × J, and is negative for electrons. Its mean is a third of its trace. The Hall density is 1/|eR|, from that mean, and counts the carriers only for a single round pocket. ρλ is the resistivity times an equal path, and its mean is that of the mean conductivity. The Hall mobility is the size of the mean R over the mean resistivity, so in an anisotropic metal it mixes directions. It's left out where the anisotropy is extreme, or puts it above the mobility for every choice of axes. The ballistic conductance is per area of the named plane. x lies along a, y in the plane of a and b, and z at right angles to both.", "tests": "Our tests, as shares of a Hall tensor's largest component (or of 0.5e-10 m³/C, if that is more), for assumed scattering: in the main method, finer meshes and sheets moved about 4,000 metals' tensors at 0 K by a median 0.3%, about one in 100 by over 10%, and the worst by 56%. Our own sum over the triangles stands in for the orbits where the usual sheets failed, where ρλ differs over tenfold between directions, or where the tensors at 0 and 295 K lie very far apart. In PBEsol, VASP with BoltzTraP2 repeated 131 cells of up to 8 atoms within a median 2.5% for equal paths and 5% for equal times, though a tenth were over about 20% off, and the worst 73%. The finer settings moved the mean transverse magnetoresistance at 100 T nm by a median 0.3% of itself and up to 20%, where it's over 0.001%. HSE06's k-mesh is twice as coarse as the others', and neither it nor the phonons' meshes were tested.", "lab_check": "Our Hall coefficients missed their lab check, which was fixed beforehand for equal paths. In 15 nonmagnetic compounds at room temperature, two of them silicides and none an aluminide, the main method's differed from the measured ones by a median 59%, with one sign wrong, and 5 of 14 elements' signs were wrong too. For equal times the compounds' differed by 57%, with no sign wrong. With the phonons' own scattering they differed by 39%, with no sign wrong, in the 14 that gave a value. Most of the measurements are of films or were read off figures, and three doubtful ones were left out. Other studies of three of our worst misses, which we looked for only afterwards, differ from those used by up to tenfold and lie nearer to ours, so these figures may overstate our errors up to twofold.", "series": ["Crystals in Pnma with 8 B, 4 Os and 4 X in the primitive cell: Hall coefficients"], "doubts": ["Some of these results are doubtful; see the notes after them."], "with_the_phonons'_scattering": "Its phonons weren't calculated, so its stability is unchecked too.", "Hall_coefficient_at_295_K_for_assumed_scattering_1e-10_m3_C": {"r²SCAN": {"equal_mean_free_paths": {"field along a": -9.54, "field along b": 6.0, "field along c": -0.787, "mean": -1.44}, "equal_relaxation_times": {"field along a": -16.7, "field along b": -7.51, "field along c": -7.64, "mean": -10.6}}, "PBEsol": {"equal_mean_free_paths": {"field along a": -6.76, "field along b": 4.3, "field along c": -0.771, "mean": -1.08}, "equal_relaxation_times": {"field along a": -11.6, "field along b": -6.28, "field along c": -5.85, "mean": -7.89}}, "LAK": {"equal_mean_free_paths": {"field along a": -12.0, "field along b": 8.96, "field along c": -0.524, "mean": -1.2}, "equal_relaxation_times": {"field along a": -23.4, "field along b": -5.08, "field along c": -7.09, "mean": -11.9}}, "HSE06": {"equal_mean_free_paths": {"field along a": -19.8, "field along b": 20.8, "field along c": 3.29, "mean": 1.44}, "equal_relaxation_times": {"field along a": -42.8, "field along b": 4.95, "field along c": 2.13, "mean": -11.9}}, "r²SCAN with spin–orbit coupling": {"equal_mean_free_paths": {"field along a": -9.82, "field along b": 13.5, "field along c": -2.76, "mean": 0.302}, "equal_relaxation_times": {"field along a": -2.01, "field along b": -4.87, "field along c": -25.5, "mean": -10.8}}}, "its_mean_for_equal_paths": {"sign": "The methods disagree on its sign.", "range_across_methods_1e-10_m3_C": 2.88, "as_percent_of_their_mean_size": 260.0, "equal_times_give_the_opposite_sign_in": ["HSE06", "r²SCAN with spin–orbit coupling"]}, "from_that_mean": {"r²SCAN": {"sign": "as of electrons", "Hall_density_1e22_per_cm3": 4.34, "Hall_density_per_atom": 0.54, "Hall_mobility_for_each_nm_of_path_cm2_V_s": 0.443}, "PBEsol": {"sign": "as of electrons", "Hall_density_1e22_per_cm3": 5.8, "Hall_density_per_atom": 0.722, "Hall_mobility_for_each_nm_of_path_cm2_V_s": 0.355}}, "by_band_in_r²SCAN_for_equal_paths": {"about": "The bands near the Fermi level, upwards in energy, but for those with next to no part. Two that a screw axis sticks together on a face of the zone count as one.", "bands": [{"percent_of_the_conductivity": 49.0, "part_of_the_mean_Hall_coefficient_1e-10_m3_C": 12.0}, {"percent_of_the_conductivity": 51.0, "part_of_the_mean_Hall_coefficient_1e-10_m3_C": -13.4}]}, "magnetoresistance": {"about": "The rise of the resistivity in a field, in % and to no finer than 0.001, for equal paths. It depends only on the field times the path. A mean is over fields and currents along x, y and z. These values have no lab check.", "transverse_mean": {"r²SCAN": {"100 T nm": 2.3, "1000 T nm": 67.0}, "PBEsol": {"100 T nm": 2.3, "1000 T nm": 67.0}, "LAK": {"100 T nm": 2.3, "1000 T nm": 66.0}, "HSE06": {"100 T nm": 2.4, "1000 T nm": 71.0}, "r²SCAN with spin–orbit coupling": {"100 T nm": 2.5, "1000 T nm": 84.0}}, "longitudinal_mean": {"r²SCAN": {"100 T nm": 1.2, "1000 T nm": 19.0}, "PBEsol": {"100 T nm": 1.2, "1000 T nm": 20.0}, "LAK": {"100 T nm": 1.2, "1000 T nm": 18.0}, "HSE06": {"100 T nm": 1.1, "1000 T nm": 18.0}, "r²SCAN with spin–orbit coupling": {"100 T nm": 0.62, "1000 T nm": 9.5}}, "in_r²SCAN_at_100_T_nm": {"field along x": {"current along x": 1.6, "current along y": 2.5, "current along z": 2.1}, "field along y": {"current along x": 3.7, "current along y": 1.4, "current along z": 2.1}, "field along z": {"current along x": 1.8, "current along y": 1.7, "current along z": 0.72}}}, "Fermi_surface": {"r²SCAN": {"rho_lambda_1e-16_ohm_m2": {"along a": 27.1, "along b": 33.4, "along c": 39.2, "mean": 32.5}, "mean_speed_1e5_m_s": 2.36, "ballistic_conductance_1e15_S_m2": {"(001)": 0.209, "(100)": 0.263, "(010)": 0.226, "(110)": 0.241, "(101)": 0.227, "(011)": 0.221, "(111)": 0.231}}, "PBEsol": {"rho_lambda_1e-16_ohm_m2": {"along a": 25.3, "along b": 31.3, "along c": 36.5, "mean": 30.4}, "mean_speed_1e5_m_s": 2.24, "ballistic_conductance_1e15_S_m2": {"(001)": 0.223, "(100)": 0.281, "(010)": 0.241, "(110)": 0.258, "(101)": 0.244, "(011)": 0.236, "(111)": 0.247}}, "LAK": {"rho_lambda_1e-16_ohm_m2": {"along a": 29.3, "along b": 35.9, "along c": 40.9, "mean": 34.7}, "mean_speed_1e5_m_s": 2.42, "ballistic_conductance_1e15_S_m2": {"(001)": 0.199, "(100)": 0.244, "(010)": 0.21, "(110)": 0.225, "(101)": 0.212, "(011)": 0.208, "(111)": 0.215}}, "HSE06": {"rho_lambda_1e-16_ohm_m2": {"along a": 36.5, "along b": 46.4, "along c": 52.6, "mean": 44.2}, "mean_speed_1e5_m_s": 2.73, "ballistic_conductance_1e15_S_m2": {"(001)": 0.157, "(100)": 0.195, "(010)": 0.161, "(110)": 0.179, "(101)": 0.167, "(011)": 0.162, "(111)": 0.17}}, "r²SCAN with spin–orbit coupling": {"rho_lambda_1e-16_ohm_m2": {"along a": 47.2, "along b": 47.7, "along c": 56.6, "mean": 50.2}, "mean_speed_1e5_m_s": 1.87, "ballistic_conductance_1e15_S_m2": {"(001)": 0.137, "(100)": 0.152, "(010)": 0.152, "(110)": 0.156, "(101)": 0.145, "(011)": 0.148, "(111)": 0.152}}}, "at_0_K": {"Hall_coefficient_1e-10_m3_C": {"r²SCAN": {"equal_mean_free_paths": {"field along a": -11.3, "field along b": 6.06, "field along c": -1.25, "mean": -2.15}, "equal_relaxation_times": {"field along a": -20.1, "field along b": -10.2, "field along c": -9.7, "mean": -13.3}}, "HSE06": {"equal_mean_free_paths": {"field along a": -24.7, "field along b": 25.4, "field along c": 4.96, "mean": 1.9}, "equal_relaxation_times": {"field along a": -56.6, "field along b": 9.22, "field along c": 4.53, "mean": -14.3}}, "r²SCAN with spin–orbit coupling": {"equal_mean_free_paths": {"field along a": -17.3, "field along b": 21.5, "field along c": -5.15, "mean": -0.326}, "equal_relaxation_times": {"field along a": 0.302, "field along b": 1.05, "field along c": -36.6, "mean": -11.8}}}, "largest_change_of_a_component_with_finer_meshes_and_sheets_in_r²SCAN": {"equal_mean_free_paths": {"1e-10_m3_C": 0.05, "percent_of_the_largest_component": 0.4}, "equal_relaxation_times": {"1e-10_m3_C": 0.042, "percent_of_the_largest_component": 0.2}}}, "copper_calculated_likewise": {"Hall_coefficient_at_295_K_1e-10_m3_C": {"with_the_phonons'_scattering": {"r²SCAN": -0.399, "PBEsol": -0.389, "RPBE": -0.477}, "equal_mean_free_paths": {"r²SCAN": -0.357, "PBEsol": -0.358, "LAK": -0.35, "HSE06": -0.375}, "equal_relaxation_times": {"r²SCAN": -0.452, "PBEsol": -0.453, "LAK": -0.444, "HSE06": -0.472}}, "transverse_magnetoresistance_at_100_T_nm_percent": {"r²SCAN": 0.027, "PBEsol": 0.027, "LAK": 0.027, "HSE06": 0.028}}, "structure_in_r²SCAN": {"conventional_cell": {"lengths_A": [5.8896, 5.3058, 6.3718], "angles_deg": [90.0, 90.0, 90.0]}, "primitive_vectors_A": [[5.8896, 0.0, 0.0], [0.0, 5.3058, 0.0], [0.0, 0.0, 6.3718]], "fractional_sites": [["Y", 0.0101, 0.25, 0.1649], ["Y", 0.4899, 0.75, 0.6649], ["Y", 0.9899, 0.75, 0.8351], ["Y", 0.5101, 0.25, 0.3351], ["Os", 0.1767, 0.25, 0.6809], ["Os", 0.3233, 0.75, 0.1809], ["Os", 0.8233, 0.75, 0.3191], ["Os", 0.6767, 0.25, 0.8191], ["B", 0.1363, 0.5826, 0.4601], ["B", 0.3637, 0.4174, 0.9601], ["B", 0.8637, 0.0826, 0.5399], ["B", 0.6363, 0.9174, 0.0399], ["B", 0.8637, 0.4174, 0.5399], ["B", 0.6363, 0.5826, 0.0399], ["B", 0.1363, 0.9174, 0.4601], ["B", 0.3637, 0.0826, 0.9601]]}, "notes_on_the_results": {"doubts": ["In HSE06 the program warned of a possible lower state, with a gap or unpaired spins, though true metals can get that warning too. None was searched for.", "For a field along at least one axis, the Hall coefficient's sign depends on the scattering.", "In r²SCAN its bands' parts of the mean Hall coefficient for equal paths nearly cancel, so unequal scattering could change even its sign."]}, "run_times": ["r²SCAN relaxation of the crystal, with a search for lower electronic states, in our DFT code (16 atoms): 598 s on 32 vCPUs (Intel Xeon).", "r²SCAN Fermi sheets at 295 K, with their orbits in a magnetic field, in our DFT code (16 atoms): 330 s on 16 vCPUs (AMD EPYC).", "r²SCAN Fermi sheets at 0 K, with their orbits in a magnetic field, in our DFT code, 2 runs (16 atoms): 42 to 111 s each on 16 vCPUs (Intel Xeon).", "PBEsol Fermi sheets at 295 K, with their orbits in a magnetic field, in our DFT code (16 atoms): 239 s on 16 vCPUs (Intel Xeon).", "LAK Fermi sheets at 295 K, with their orbits in a magnetic field, in our DFT code, in which at least one calculation stopped for want of memory: 145 s on 16 vCPUs (Intel Xeon).", "LAK Fermi sheets at 295 K, with their orbits in a magnetic field, in our DFT code (16 atoms): 52 s on 16 vCPUs (Intel Xeon).", "HSE06 Fermi sheets at 295 K, with their orbits in a magnetic field, in our DFT code (16 atoms): 537 s on 16 vCPUs (Intel Xeon).", "HSE06 Fermi sheets at 0 K, with their orbits in a magnetic field, in our DFT code (16 atoms): 182 s on 16 vCPUs (AMD EPYC 9755).", "r²SCAN with spin–orbit coupling Fermi sheets at 295 K, with their orbits in a magnetic field, in our DFT code (16 atoms): 253 s on 16 vCPUs (AMD EPYC).", "r²SCAN with spin–orbit coupling Fermi sheets at 0 K, with their orbits in a magnetic field, in our DFT code (16 atoms): 157 s on 16 vCPUs (Intel Xeon).", "LAK Fermi sheets at 295 K, for the sum over their triangles, in our DFT code (16 atoms): 335 s on 16 vCPUs (Intel Xeon)."]}